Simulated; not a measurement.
{"formula": "C13H8Br3CuN2O", "space_group": "Pc", "property": "orbital make-up of the electronic states", "method": {"name": "r²SCAN+rVV10, with Löwdin's projections of the states", "program": "our DFT code", "known_error": "In our tests on 61 crystals, our DFT code and VASP agreed within 0.05 eV on a centre and 1 point on a share nine times in ten, but another choice of orbitals often changes a share by 10 to 60% of itself, and typically moves a centre by 0.1 eV, or by 0.3 for an early metal's d and 0.7 for a metal's p."}, "notes": ["Our DFT code projects the states on free atoms' orbitals, made orthogonal by Löwdin's method, and our own script averages over energy, so counts and shares are approximate.", "A shell's centre is the mean energy of the middle 80% of its filled states, over all its element's atoms, and its marks are the means around their 10% and 90% points. Its count includes its share of the bonds, so a formally empty shell has one too.", "Energies are from the valence-band top, and states are counted down to −12 eV. A shell may have gaps between its marks, so its centre is a mean and needn't be a level. Weight in a distant band can pull a mark far out, and the centre too.", "The shares of the highest filled and the lowest empty state are means over any states that are degenerate with them. Those within 0.3 eV can differ, since a flatter band nearby can outweigh that state.", "The rest of the states lies in shells that aren't named, such as most elements' outer s, or in no orbital, as between the atoms. Most metals' empty p shells aren't projected on, so their neighbours' counts and shares take in part of that weight.", "These states are calculated without spin–orbit coupling, which would split Br 4p.", "The remaining notes are on the crystal's structure and ground state.", "r²SCAN binds monovalent Cu in halides too weakly against divalent Cu and the metal, by 0.3 to 0.5 eV for each Cu atom in our tests against measurement. So it makes the real CuCl, CuBr and CuI unstable, and halides with less Cu too stable.", "r²SCAN+rVV10 puts Cu's and Ag's filled d levels too high, so such a compound's gap is typically 0.6 to 1.1 eV too narrow, and can close."], "caution": "Some of these results are doubtful; see the notes after them.", "structure": {"cell": {"a": 3.948, "b": 14.382, "c": 12.097, "beta": 102.14}, "sites": [["N", "2a", 0, 0.0359, 0], ["N", "2a", 0.0917, 0.3309, 0.3016], ["H", "2a", 0.1388, 0.4272, 0.5808], ["H", "2a", 0.4878, 0.3208, -0.0063], ["H", "2a", 0.5716, 0.3432, 0.7252], ["H", "2a", 0.5969, 0.4326, 0.464], ["H", "2a", 0.7632, 0.1588, 0.299], ["H", "2a", 0.8035, 0.4126, 0.9116], ["H", "2a", 0.876, 0.0411, 0.9184], ["H", "2a", 0.9824, 0.0247, 0.5406], ["Cu", "2a", 0.1579, 0.2551, 0.4352], ["C", "2a", 0.14, 0.4565, 0.1943], ["C", "2a", 0.2095, 0.1046, 0.0489], ["C", "2a", 0.2407, 0.4574, 0.6631], ["C", "2a", 0.2583, 0.4165, 0.3001], ["C", "2a", 0.2529, 0.1881, 0.9921], ["C", "2a", 0.401, 0.099, 0.1616], ["C", "2a", 0.4805, 0.4109, 0.7452], ["C", "2a", 0.467, 0.2585, 0.0416], ["C", "2a", 0.4984, 0.4633, 0.3817], ["C", "2a", 0.6084, 0.4502, 0.8517], ["C", "2a", 0.621, 0.1678, 0.2125], ["C", "2a", 0.6584, 0.2493, 0.1527], ["C", "2a", 0.8887, 0.3226, 0.2006], ["O", "2a", 0.9072, 0.3967, 0.1316], ["Br", "2a", 0.0097, 0.2035, 0.8405], ["Br", "2a", 0.3415, 0.01, 0.7432], ["Br", "2a", 0.7243, 0.2088, 0.5345]], "relaxed_in": "r²SCAN+rVV10", "starting_structure": "a measured one from the Crystallography Open Database"}, "values": {"filled_shells": {"N 2p": {"electrons_per_atom": 3.8, "centre_eV": -6.52, "lower_mark_eV": -10.4, "upper_mark_eV": -2.0}, "H 1s": {"electrons_per_atom": 0.6, "centre_eV": -7.43, "lower_mark_eV": -10.5, "upper_mark_eV": -4.8}, "Cu 3d": {"electrons_per_atom": 9.8, "centre_eV": -1.05, "lower_mark_eV": -2.7, "upper_mark_eV": -0.3}, "C 2p": {"electrons_per_atom": 2.6, "centre_eV": -6.14, "lower_mark_eV": -10.3, "upper_mark_eV": -2.1}, "O 2p": {"electrons_per_atom": 3.9, "centre_eV": -6.91, "lower_mark_eV": -10.3, "upper_mark_eV": -4.2}, "Br 4p": {"electrons_per_atom": 5.2, "centre_eV": -3.64, "lower_mark_eV": -6.2, "upper_mark_eV": -2.0}}, "shares_within_0.3_eV_of_the_valence_band_top_percent": {"Cu 3d": 70, "Br 4p": 19, "N 2p": 3, "C 2p": 3, "O 2p": 1, "the rest": 3}, "shares_within_0.3_eV_of_the_conduction_band_bottom_percent": {"C 2p": 74, "N 2p": 15, "O 2p": 5, "Cu 3d": 2, "Br 4p": 1, "the rest": 4}, "shares_of_the_highest_filled_state_percent": {"Cu 3d": 65, "Br 4p": 28, "C 2p": 4, "N 2p": 1, "O 2p": 1, "the rest": 1}, "shares_of_the_lowest_empty_state_percent": {"C 2p": 76, "N 2p": 13, "O 2p": 5, "Cu 3d": 2, "Br 4p": 1, "the rest": 3}}, "ground_state": {"method": "r²SCAN+rVV10", "program": "our DFT code", "energy_above_hull_meV_per_atom": 287, "magnetic_order": "none"}, "notes_on_the_results": {"notes": ["What a shell has below the lowest energy that is counted, as in the 2s bands of N, O and F, is left out, so its count can be short. That limit may run through a band here, so the marks and centres of N 2p, H 1s, C 2p and O 2p may depend on it."]}, "run_times": {"this_property": ["Our DFT code, r²SCAN+rVV10 single point with density of states (56 atoms, 63 k-points, 280-point k-mesh for the density of states): 6.0 min on 16 vCPUs (AMD EPYC)."]}}